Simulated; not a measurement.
{"formula": "BaSrPd3P3", "space_group": "Immm", "property": "optical response and colour of a metal", "method": {"name": "r²SCAN", "program": "dft", "known_error": "In our tests on 21 metals, its reflectance near 633 nm missed the measured one by 4 percentage points in the median, but by 19 to 28 in copper, TiN and AuAl₂, and in an earlier test by 38 in VN."}, "notes": ["The spectrum is that of independent particles, without local fields or spin–orbit coupling. The free electrons' damping isn't calculated, but taken as 0.1 eV. The transitions between bands are smeared by 0.1 eV, and their lifetimes, which would smooth peaks and dips, are left out.", "A reflectance is a flat surface's at normal incidence, and the colour is that of its mirror reflection in daylight. They and ε are means over polarisations. The film is free-standing and has that mean ε, and the sunlight is AM1.5G. The sphere is far smaller than the wavelength, and a value for a range is a mean over photon energy. The dip is the lowest clear local minimum from 390 to 750 nm, and its place is only rough.", "The lowest plasmon is taken as the first energy at which ε₁ rises through zero with an ε₂ under 2, or under 5 if that zero is sharp. The strongest peak of energy loss can lie far higher. Over 8 eV ε₁ often grazes zero, so the plasmon can be many eV wide, and another zero could have counted. Its energy hasn't been tested against measurement."], "values": {"unscreened_plasma_energy_of_free_electrons_eV": 3.1, "least_unscreened_plasma_energy_over_polarisations_eV": 1.85, "polarisation_of_plasmon_and_onset": "along a", "lowest_plasmon_eV": 13.03, "interband_onset_eV": null, "reflectance_percent": {"450 nm": 36, "550 nm": 35, "633 nm": 38, "650 nm": 40}, "permittivity_at_633_nm": {"ε1": 1.9, "ε2": 9.0}, "dip_in_reflectance": {"wavelength_nm": 510, "reflectance_percent": 34}, "interband_ε2": {"0.5 eV": 31, "0.75 eV": 20, "1 eV": 15, "1.25 eV": 13, "1.5 eV": 12, "2 eV": 8.5, "3 eV": 8.6, "5 eV": 6.2}, "colour_CIELAB": {"L*": 66, "a*": 3, "b*": -1, "C*": 3}, "sunlight_absorbed_by_an_opaque_piece_percent": 57, "daylight_through_a_10_nm_film_percent": 44, "width_of_hyperbolic_range_eV": 0.0, "absorption_of_a_small_sphere_in_water_um2_per_um3": {"400 to 700 nm": 16, "700 to 1350 nm": 9.1}, "mean_interband_ε2_from_800_to_2500_nm": 17}, "structure": {"cell": {"a": 4.243, "b": 4.324, "c": 34.766}, "sites": [["Ba", "4i", 0, 0, 0.0746], ["Sr", "4j", 0.5, 0, 0.1789], ["Pd", "2b", 0, 0.5, 0.5], ["Pd", "2d", 0.5, 0, 0.5], ["Pd", "4i", 0, 0, 0.2508], ["Pd", "4i", 0, 0, 0.3878], ["P", "4i", 0, 0, 0.4613], ["P", "4j", 0.5, 0, 0.2873], ["P", "4j", 0.5, 0, 0.3518]], "relaxed_in": "r²SCAN", "starting_structure": "a calculated one, made by putting other elements into a structure from the Materials Project or the Crystallography Open Database and relaxing it with the learned potential PET-OMat"}, "ground_state": {"method": "r²SCAN", "program": "dft", "energy_above_hull_meV_per_atom": 20, "magnetic_order": "none"}, "notes_on_the_results": {"notes": ["The free electrons' plasma energy is 3.10 eV (3.8 along a, 3.3 along b and 1.8 along c). The plasmon is given for light polarised along a, where the crystal conducts best. That polarisation's ε₁ first rises through zero at 1.01 eV, but with an ε₂ of 12 that is too damped to count as a plasmon. The lowest zero that is sharp, or has little loss, is the plasmon at 13.03 eV.", "For light polarised along a, the ε₂ of the transitions between bands is already over 1 at 0.3 eV, the lowest energy that is looked at, so no onset is given. A clear window, in which it stays under 1 just above the plasmon, is looked for only where the plasmon lies under 5 eV.", "At 633 nm, by axis, ε is 1.6 + 9.0i along a, 5.5 + 6.2i along b and −1.5 + 12i along c. Depending on the polarisation, it reflects 37% along a, 28% along b and 48% along c, a contrast of 20 points.", "Between 0.5 and 5 eV, a small sphere of it in water absorbs with its most prominent peak at 0.92 eV, where its cross-section for each volume is 9.7 μm² per μm³ and ε is −2.6 + 5.3i for the polarisation that absorbs most. By 5 eV that cross-section has risen further, to 50. The sphere's plasmon needs ε₁ near −3.5 and a small ε₂.", "From 7.21 eV to 8 eV, the highest that is looked at, ε₁ is negative for one polarisation and positive for another, and that is the widest of several such stretches. But to count as hyperbolic it has to be larger in size than ε₂ in both, and no such range is 0.05 eV wide. Within that stretch it comes nearest at 7.73 eV, where ε is 0.81 + 5.0i along a, 0.71 + 5.2i along b and −0.96 + 5.9i along c."]}, "run_times": {"this_property": ["r²SCAN single point with independent-particle optics (16 atoms, 192 k-points, 96-point k-mesh for the optics, 233 bands, k·p interpolation between the k-points): 5.8 min on 4 vCPUs (AMD EPYC)."]}}